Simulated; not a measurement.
{"step": "C2H4* → CH2CH* + H*", "face": "Mo₅Si₃(110)", "about": "Part of a network of reactions for the thermal atomic layer deposition of Mo5Si3 on itself. The slab was cut from the crystal at rev-vdW-DF2's lattice (a = 9.661, c = 4.905 Å), and is 6.8 Å thick, with its lowest 39% of atoms held and Si outermost. In rev-vdW-DF2 it had the lowest surface energy of 18 endings of 3 low-index faces that aren't polar, each in its smallest cell, at chemical potentials midway between those of the film's equilibria with its two neighbouring solids. In rev-vdW-DF2's tests of this slab with Cl, CO and an adatom, a finer k-mesh than the energies' moved an energy of adsorption by up to 0.01 eV (0.7%), a wider cell (where the site was the same) by 0.010 eV (0.5%), and more held layers by 0.11 eV (5.8%), where the percentages are of those energies' mean size.", "method": "Plane-wave PAW DFT in our DFT code. rev-vdW-DF2 made the structures and vibrations, from starts that learned potentials proposed, and r²SCAN+rVV10, optB88-vdW and RPBE are single points on those structures. optB88-vdW is close kin to rev-vdW-DF2, so their agreement shows little, and RPBE has no dispersion, so it binds large fragments too weakly. A star marks what is adsorbed. Each fragment is alone in its cell on a clean face, where a film that grows is crowded and rough. Energies are electronic, with no zero-point energy unless they say so. The slab is Mo30Si24, with its lowest 21 atoms held, in a cell of 1.01 nm² by 22.5 Å, with a dipole correction. Its k-mesh is 2×2 shifted for structures and 3×3 for energies, which are extrapolated from a Gaussian smearing of 0.2 eV. Each energy had a search for lower electronic states. rev-vdW-DF2's also tested for a magnet, and the other methods have spin only where it found one. Wavenumbers are with the slab held still, so by the reduced mass the stretch of a bond to one of its atoms is too low, by up to about half where that atom is much the lighter. Reactants and products are each at their lowest found, and apart, from runs that aren't among those timed here. Free molecules and solids were relaxed in rev-vdW-DF2 too, in cells and meshes of their own, and each method has one cutoff for them and the slab. Atoms count as bonded within 1.22 times the sum of their covalent radii plus 0.1 Å, and hollows of different stacking aren't told apart.", "search": "The learned potential PET-MAD began 18 scans and 40 guesses with the bonds half made, and refined the lowest, which it also tried at 24 other places. Another learned potential climbed from 32 copies of the lowest tops. DFT tried 2 of the lowest paths, and a lower one may exist. Moves between sites and conformers are taken to be faster than the step. One calculator jumped between all these structures, which is the likely cause of any warning on its trajectory's energy.", "known_errors": ["Against 15 barriers of small molecules on Ru, Rh, Ir and NiAl, derived from measurements (three are those of functionals that match molecular beams, one of them RPBE), the mean absolute error was 0.41 eV (46% of the mean size) in rev-vdW-DF2, 0.50 (55%) in r²SCAN+rVV10, 0.35 (39%) in optB88-vdW and 0.16 (18%) in RPBE. On average rev-vdW-DF2 put the 7 from the gas 0.56 eV (77%) too low, the 5 splittings on the surface 0.29 eV (31%) too low and the 3 recombinations 0.28 eV (22%) too high. In rev-vdW-DF2, 29 differences between them of over 0.2 eV (0.87 on average) were 58% off, and 86% had the right sign. So rev-vdW-DF2 missed our pass mark (0.2 eV and 25%, with differences under 50% off and 85% right in sign). RPBE met it. Trends between faces are barely tested. No measured case had a halogen, a precursor or a large ligand, or was on Mo or a silicide.", "A random 162 steps were searched again on PET-MAD alone, about three times as hard and from another seed. In rev-vdW-DF2 its top was over 0.1 eV lower (about 14% of a typical barrier) in 24, and that much higher in 11. Only 10 of the lower ones were converged saddles that lead to the products, and those were at most 0.5 eV lower.", "As a test of the program alone, VASP made r²SCAN+rVV10 single points on the same structures for 1099 steps of smaller fragments without spin. Its barriers differed from our DFT code's by a mean 0.004 eV (0.6% of their mean size), and by at most 0.03."], "outcome": "The top is a saddle that was converged on DFT's forces, with a negative curvature along its mode. DFT relaxations from its two sides gave the structures before and after it. Those could stop at 0.05 eV/Å, so either may be a shelf and no true minimum.", "top_above_the_reactants_eV": {"rev-vdW-DF2": 0.78, "r²SCAN+rVV10": 0.8, "optB88-vdW": 0.85, "RPBE": 0.96, "range": "0.18 eV, 21% of their mean size (0.07 eV without RPBE)"}, "top_above_the_free_molecule_eV": {"rev-vdW-DF2": -0.67, "r²SCAN+rVV10": -0.81, "optB88-vdW": -0.57, "RPBE": 0.04, "range": "0.85 eV, 163% of their mean size (0.24 eV without RPBE)", "signs": "differ, but only by RPBE's"}, "reaction_energy_eV": {"rev-vdW-DF2": 0.18, "r²SCAN+rVV10": 0.25, "optB88-vdW": 0.19, "RPBE": 0.43, "range": "0.25 eV, 95% of their mean size (0.07 eV without RPBE)", "signs": "agree"}, "rates": {"about": "By transition-state theory, at kT/h over the highest in free energy of the top and the two sides, with no tunnelling, diffusion or count of equivalent paths. Where two fragments meet, a constant is per site, and is to be multiplied by both coverages. The adsorbate's atoms vibrate harmonically on a rigid slab, with imaginary modes and those under 50 cm⁻¹ raised to that, which understates the entropy of what is loosely bound.", "°C": [200, 300, 400], "forward": {"rev-vdW-DF2_zero_point_change_to_the_top_eV": -0.15, "rev-vdW-DF2_prefactor_over_the_top_at_300_°C_per_s": "1.6e+12", "log10_rate_constant_per_s": {"rev-vdW-DF2": [5.4, 6.7, 7.5], "r²SCAN+rVV10": [5.2, 6.4, 7.3], "optB88-vdW": [4.7, 6.0, 7.0], "RPBE": [3.6, 5.1, 6.2], "range": [1.8, 1.6, 1.3], "range_without_RPBE": [0.7, 0.7, 0.5]}}, "backward": {"rev-vdW-DF2_zero_point_change_to_the_top_eV": -0.02, "rev-vdW-DF2_prefactor_over_the_top_at_300_°C_per_s": "4.1e+12", "log10_rate_constant_per_s": {"rev-vdW-DF2": [6.4, 7.5, 8.3], "r²SCAN+rVV10": [6.9, 7.9, 8.6], "optB88-vdW": [5.8, 7.0, 7.9], "RPBE": [7.2, 8.1, 8.8], "range": [1.4, 1.1, 0.9], "range_without_RPBE": [1.1, 0.9, 0.7]}}, "from_the_gas": {"about": "Of an ideal gas that is trapped at every collision, and then either leaves or takes this step, on 15 sites a nm².", "collisions_per_site_and_s_at_10_Pa": [15000.0, 14000.0, 13000.0], "log10_chance_per_collision": {"rev-vdW-DF2": [0.0, 0.0, 0.0], "r²SCAN+rVV10": [0.0, 0.0, 0.0], "optB88-vdW": [0.0, 0.0, -0.1], "RPBE": [-4.1, -4.1, -4.1], "range": [4.1, 4.1, 4.1], "range_without_RPBE": [0.0, 0.0, 0.1]}}}, "in_rev-vdW-DF2": {"apart": {"C2H4*": "C to 1 Si (×2)", "CH2CH*": "C to 2 Mo; C to 1 Mo", "H*": "H to 2 Mo"}, "along_the_path": {"before": {"eV_against_the_top_on_the_structures_mesh": -0.75, "parting_C4–H6_Å": 1.1, "bonded": "C to 1 Si (×2)"}, "top": {"eV_against_the_top_on_the_structures_mesh": 0.0, "parting_C4–H6_Å": 1.65, "bonded": "C to 1 Si; C to 1 Mo and 1 Si; H to 1 Mo"}, "after": {"eV_against_the_top_on_the_structures_mesh": -0.53, "parting_C4–H6_Å": 2.52, "bonded": "C to 1 Si; C to 1 Mo and 1 Si; H to 2 Mo"}}, "at_the_top": {"bonds_to_the_slab_Å": {"C1–Si(s)": [1.91], "C4–Si(s)": [1.88], "C4–Mo(s)": [2.39], "H6–Mo(s)": [1.79]}, "own_bonds_Å": {"C1–H2": 1.1, "C1–H3": 1.1, "C1–C4": 1.53, "C4–H5": 1.1}, "bader_charge_e": -1.53, "bader_charges_e": {"C1": -0.62, "H2": 0.02, "H3": 0.02, "C4": -0.85, "H5": 0.04, "H6": -0.15}, "work_function_eV": {"clean": 4.92, "with_it": 4.49}, "d_band_centre_of_the_bonded_atoms_when_clean_eV": -0.32, "largest_move_of_a_slab_atom_Å": 0.18, "wavenumbers_cm-1": "993i 183 274 347 533 610 630 736 934 957 1048 1066 1163 1389 1696 2914 2961 2976", "structure_Å": "C1 0.00 0.00 1.71; H2 -0.60 -0.44 2.53; H3 1.05 0.07 2.04; C4 -0.55 1.32 1.19; H5 -0.72 2.13 1.92; H6 0.75 2.20 0.69; Si(s) -0.09 -0.96 0.06; Mo(s) 0.41 1.64 -0.97; Si(s) -1.97 0.96 0.01"}}, "notes": ["No barrier was sought between the gas and its adsorbed state."], "run_times": ["a search for a fragment's poses with the learned potential PET-MAD (60 atoms): 127 s on 16 vCPUs (AMD EPYC).", "a search for a step's saddles with the learned potential PET-MAD (60 atoms): 390 s on 16 vCPUs (AMD EPYC).", "rev-vdW-DF2 search for a saddle and its ends in our DFT code, with the learned potential PET-MAD choosing the steps (60 atoms): 297 s on 16 vCPUs (AMD EPYC).", "rev-vdW-DF2 relaxation of a slab in our DFT code (54 atoms): 20 s on 16 vCPUs (AMD EPYC).", "rev-vdW-DF2 single point on a slab in our DFT code, with a search for lower electronic states, 3 runs (54 to 60 atoms): 14 to 991 s each on 16 vCPUs (AMD EPYC, Intel Xeon).", "r²SCAN+rVV10 single point on a slab in our DFT code, with a search for lower electronic states, 2 runs (54 to 60 atoms): 105 to 329 s each on 16 vCPUs (Intel Xeon).", "optB88-vdW single point on a slab in our DFT code, with a search for lower electronic states, 2 runs (54 to 60 atoms): 19 to 31 s each on 16 vCPUs (AMD EPYC).", "RPBE single point on a slab in our DFT code, with a search for lower electronic states, 2 runs (54 to 60 atoms): 16 to 26 s each on 16 vCPUs (AMD EPYC, Intel Xeon).", "searches for saddles and their ends with a learned potential, and not DFT (60 atoms): 10 s on one shared H100.", "rev-vdW-DF2 force constants of an adsorbate by finite differences in our DFT code (60 atoms): 583 s on 16 vCPUs (Intel Xeon)."]}